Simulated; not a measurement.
{"formula": "TmCd", "space_group": "Pm-3m", "property": "the elastic constants, and the bulk, shear and Young's moduli", "method": {"name": "small strains, starting from the crystal as relaxed in r²SCAN+rVV10", "program": "our DFT code", "run_in": "r²SCAN+rVV10", "as_run": ["Our DFT code strained the relaxed crystal, in r²SCAN+rVV10."], "in_general": "The cell is strained slightly along each independent direction, its atoms are relaxed, and the elastic constants are read from the stresses, in the ground state's own method and magnetic order. The moduli are Hill's means for a dense polycrystal at 0 K. They say how a perfect crystal gives at first, and nothing of when it yields or breaks. Our DFT code, VASP or ABINIT gives the forces and stresses, and our own scripts fit the constants to them. Outside our DFT code they also relax the atoms, and they correct VASP's stress for its cutoff.", "caveats": ["Our PAW files hold the 4f electrons of Tm in the core, as those of a trivalent ion, so its 4f moments and levels are left out unless a method treats that shell by name."]}, "notes": ["Our DFT code strained the relaxed crystal, in r²SCAN+rVV10."], "caution": "Some of these results are doubtful; see the notes after them.", "values": {"bulk_modulus_in_GPa": 70, "shear_modulus_in_GPa": 34, "Young's_modulus_in_GPa": 88}, "structure": {"cell": {"a": 3.647}, "sites": [["Tm", "1a", 0, 0, 0], ["Cd", "1b", 0.5, 0.5, 0.5]], "relaxed_in": "r²SCAN+rVV10", "starting_structure": "a measured one from the Crystallography Open Database"}, "notes_on_the_results": {"notes": ["Elastic constants in GPa (atoms relaxed under strains of about 2%): C₁₁ = 92.1, C₁₂ = 58.4, C₄₄ = 54.0.", "A polycrystal, by Hill's mean: bulk modulus 69.6 GPa, shear modulus 34.0 GPa, Young's modulus 87.6 GPa, Poisson's ratio 0.29. The crystal is so anisotropic that the mean is only a rough guide, since Reuss's and Voigt's bounds put the shear modulus between 28.7 and 39.2 GPa."]}, "run_times": {"this_calculation": ["Our DFT code, r²SCAN+rVV10 relaxation in a fixed cell for the elastic constants, 2 runs (2 atoms, 22×22×22 k-mesh, 1 step): 10 s each on 16 vCPUs (AMD EPYC)."]}}